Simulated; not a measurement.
{"film": "amorphous Ga–Zn oxide (Ga:Zn = 1:1)", "defect": "one Cl in place of an O", "series": "Cl atoms in place of O in amorphous Ga–Zn oxide (Ga:Zn = 1:1), from site to site", "method": "Plane-wave PAW DFT in our DFT code, at the one k-point (¼, ¼, ¼) and at the film's own fixed lattice. r²SCAN found the structures, with the middle of a smooth cutoff at 330 eV in the searches and then at 540 eV. HSE06, DD-PBE0 and HISS are single points at those structures, at 510 eV. DD-PBE0 has 1/ε∞ = 0.306 of exact exchange, by the film's calculated ε∞, and HISS is a double range-separated hybrid. An even number of electrons was relaxed without spin, and then tested for a lower magnetic state in r²SCAN, but not in the hybrids. \"HSE06, relaxed\" is no single point, but has each structure converged again in HSE06. At each charge DFT relaxed starting structures about the site. Where a first round of those gave a form of the wanted sort, with an even number of electrons, a learned potential proposed more. The lowest form of that sort was taken, which needn't be the lowest in the cell. Where hops were searched, it then settled, step by step, into any lower minimum that it reaches with its charge kept, either over less than 0.2 eV or, if that minimum is no hop away, by a way no higher than its lowest hop. The film wasn't annealed about it. At +1 it's the ion Cl⁻ at the chosen O's site, or within 2.5 Å of it. At −1, r²SCAN searched for a form that traps two further electrons on metals, of which one lies within 4.2 Å of that site or of the ion. Where there is none, or the level (+1/−1) lies over the conduction edge, it's a shallow donor as far as this search shows, and any such trap is at most metastable. Its starts had the ion at or beside its site, so that form and level are for an ion that has had no time to diffuse away. Parting into a neutral vacancy and a distant ion is often lower, and is estimated apart, where both were calculated. That adds the vacancy's formation energy to that of the added ion that is its cell's lowest in r²SCAN, with no interaction or barrier. Charge 0 wasn't searched, since all three traps of one electron that we tested gave it to the band in a larger cell. A formation energy has the Fermi level at the same method's conduction edge, counts Cl from ½Cl₂ and O from ½O₂ at rest, and has Kumagai and Oba's correction for a charge's images. A level (q/q′) is the Fermi level at which those charges' lowest forms tie. Unless they say otherwise, levels are counted from the same method's conduction edge in the perfect cell, with its atoms at rest, so a positive one is in the band. The valence edge is that cell's highest filled level, and a level under it means that the holes would rather be in the band. Two charges' forms may lie at different places, and what is calculated from both then includes the energy of that move. The edges are from a 2×2×2 mesh through Γ. Electrons that spread over more than a quarter of the atoms are the band's, and give no value. Atoms' charges and spins, lengths and harmonic wavenumbers are r²SCAN's, the last with all but the defect's own atoms held. A free energy adds the ideal gases, those atoms' modes and an O₂'s spin states, less the chosen O's three modes for each O of the film that those atoms include or replace, and no other change in the film's vibrations or edges. To see whether the glass itself had relaxed, each of r²SCAN's forms was undone and relaxed, which can miss a gain. A form one hop away wasn't, and may include one. It's the end of a hop that was recorded, and others may end lower. In, Ga and Zn count as bonded to O, F or N within 2.65, 2.35 and 2.5 Å, and to Cl within 0.35 more. Two anions are bonded within 2.1 Å, or 2.3 with Cl. A metal's count of O leaves out an added O₂. Its bond to O is broken or made if it passes that length by 0.15 Å on both sides. Coordinates are in Å from the middle of the defect's anions, or from the O that has most of a lone hole, as are a form's distances to the chosen site and to other forms. The film's change leaves out any atom that is added or taken out, with its bonds.", "film's_making": "The film is modelled by 8 cubic, periodic and stoichiometric cells of 162 atoms, with no surface and no hydrogen of their own. A learned potential cooled each from a melt, at 10 K/ps from 1,900 to 700 K, at no pressure. r²SCAN relaxed the cells to zero pressure, though a cube keeps a shear stress of about 1 GPa, and aged them: it put a vacancy (neutral, and +2) or a proton at each O, or a hydride beside each metal atom, relaxed, undid that and relaxed again, and kept any form that was over 0.04 eV lower with no O–O or metal–metal bond. A wider search can still find lower ones. A sputtered or ALD film isn't made so, and its structure may differ.", "known_errors": "At 30 sites of ten such defects in three compositions, r²SCAN's search was repeated with up to twice the starts and other random shakes. Of their 55 forms, 51 kept their energy within 0.05 eV. The other four differed by 0.3 to 0.5 eV (20 to 35% of r²SCAN's mean gap), two each way, so a search can miss a lower form. The two that fell were among the five traps beside F or Cl, so the level (+1/−1) may well be too high, there by 0.15 eV. In cells four times as large, relaxed again in r²SCAN at the lower cutoff and with no new search, 55 formation energies moved by 0.13 eV, and 39 levels by 0.12 (root mean squares; both about 9% of that gap). Those of charged added O, of two holes and of two trapped electrons moved by up to 0.5. At the same structures, 16 r²SCAN levels differed in VASP by 0.04 eV, and 47 formation energies by 0.08 (root mean squares; 3 and 6% of that gap). At 15 sites this defect's formation energy at +1 was higher there, by 0.13 eV (9%) on average, for a reason that we haven't traced. From each method's conduction edge, 27 two-electron levels of added O, and of N, F or Cl in an O's place, lay on average 0.60 eV higher in r²SCAN than in the RPA with G₀W₀'s edge, and 0.42 higher in HSE06 (20 and 14% of G₀W₀'s gap). DD-PBE0's and HISS's differed from the RPA's by 2 and 4% of it (root mean squares).", "lab_check": "No energy or level of this defect in an amorphous film was compared with a measurement, so those and their trends with composition are unchecked. In crystals, the enthalpies of making ZnCl₂, GaCl₃ and InCl₃ from their metals' oxides and Cl₂, with O₂ given off, were compared with measured ones, at 298 K and with r²SCAN's harmonic modes. HSE06's were 0.06 eV off for each Cl (a root mean square; 25% of these small enthalpies), within our bar of 0.2 eV, r²SCAN's 28%, DD-PBE0's 24% and HISS's 9%. HSE06's changes between metals were off by 12% of the measured changes, within our bar of 50%. None has dispersion, which would lower these open crystals, so errors may cancel there. HSE06's gap of amorphous InGaZnO₄ is 21% under measured ones, and DD-PBE0's and HISS's are 8 to 9% over.", "cell": {"atoms": "Ga36 Zn36 O90", "side_Å": 12.71, "film's_density_g/cm³": 5.17}, "site": "cell 3, site 78 (GaZn2), an O that was chosen at random, apart from its cell's others", "that_O_in_the_perfect_film": {"its_metals_(and_how_many_O_each_has)": "Ga at 1.79 Å (4 O), Zn at 1.90 Å (4 O), Zn at 1.95 Å (4 O)", "Bader_charge_e": -1.29, "electron's_potential_energy_over_the_mean_at_O_eV": 0.56, "atoms_within_3.5_Å_of_it_xyz": "O 0.00 0.00 0.00; Ga -0.72 1.62 -0.25; Zn 1.26 -0.70 -1.24; Zn -1.36 -1.07 0.91; Zn 0.52 1.06 2.48; O -0.71 -0.42 2.72; O -1.01 2.21 1.60; O -2.30 1.60 -1.17; O 1.98 1.89 1.52; O 0.28 3.00 -0.89; O -3.02 0.12 1.11; O 2.37 -2.09 -0.58; O 2.26 0.82 -2.22; O -1.67 -2.82 0.28; O 0.58 -0.96 -3.13"}, "cell's_gap_eV": {"r²SCAN": 1.62, "HSE06": 2.84, "DD-PBE0": 4.11, "HISS": 3.76, "HSE06, relaxed": 2.87}, "calculated_static_permittivity_in_the_correction": 10.8, "charges": [{"charge": "+1", "starting_structures": "26", "it_is": "a chloride ion", "its_anions": [{"atom": "Cl", "its_metals_(and_how_many_O_each_has)": "Ga at 2.22 Å (3 O), Zn at 2.32 Å (3 O), Zn at 2.41 Å (3 O)", "Bader_charge_e": -0.6}], "from_the_chosen_site_Å": 0.26, "film's_change": {"furthest_move": "Zn by 0.62 Å", "move_over_0.5_Å": "1 Zn"}, "atoms_within_3.5_Å_xyz": "Cl 0.00 0.00 0.00; Ga -0.94 2.01 -0.13; Zn 1.68 -0.62 -1.48; Zn -1.79 -0.98 1.27; O -0.90 -0.13 2.85; Zn 0.37 1.37 2.69; O 2.38 -1.99 -0.48; O -1.14 2.45 1.70; O 1.82 2.11 1.59; O -2.45 1.80 -1.07; O -1.88 -2.64 0.44; O 0.68 -0.79 -3.17; O 2.21 1.07 -2.27; O 0.18 3.24 -0.82; O -3.20 0.36 1.27", "its_own_atoms'_wavenumbers_cm⁻¹": [323, 254, 101], "formation_energy_eV": {"r²SCAN": 1.88, "HSE06": 2.35, "DD-PBE0": 2.83, "HISS": 2.74, "HSE06, relaxed": 2.36}, "of_which_the_images'_correction_in_r²SCAN_eV": 0.14, "to_add_for_a_free_energy_eV": {"against": "1 bar of Cl₂ and 0.2 bar of O₂", "100 °C": -0.05, "250 °C": -0.07}}, {"charge": "−1", "starting_structures": "35, of which 13 shared their charge with a band, or had no bond to hold it", "it_is": "a chloride ion, with two electrons trapped near it", "its_anions": [{"atom": "Cl", "its_metals_(and_how_many_O_each_has)": "Zn at 2.21 Å (3 O), Zn at 2.64 Å (4 O)", "Bader_charge_e": -0.67}], "trapped_electrons": {"of_the_highest_filled_level": "Ga with 3 O has 14% (and gains 0.72 e), Zn with 2 O has 10% (and gains 0.33 e), Zn with 3 O has 9% (and gains 0.24 e)", "closest_of_those_metals": "Ga–Zn at 2.54 Å, against 2.99 in the perfect film"}, "from_the_chosen_site_Å": 2.76, "film's_change": {"furthest_move": "Zn by 0.74 Å", "move_over_0.5_Å": "2 Zn and 3 O", "bonds_broken": "1 Ga–O and 2 Zn–O", "bonds_made": "1 Ga–O"}, "atoms_within_3.5_Å_xyz": "Cl 0.00 0.00 0.00; Zn 1.92 -0.15 1.07; Zn -0.47 2.55 0.50; O -2.23 1.57 0.83; Zn -2.35 0.60 -1.69; O 1.36 -0.45 -2.74; Ga -2.47 0.15 1.92; O 3.12 0.73 -0.20; O 1.61 -1.80 2.13; Zn -2.11 -2.43 -0.49; O -2.53 -1.60 1.32; Zn 0.10 0.95 -3.19; O 1.01 3.19 -0.64; O -2.60 -1.23 -1.91; O -1.22 0.22 3.23", "its_own_atoms'_wavenumbers_cm⁻¹": [288, 150, 123], "trapped_electrons'_Kohn–Sham_level_from_the_conduction_edge_eV": {"r²SCAN": -1.29, "HSE06": -2.15, "DD-PBE0": -3.29, "HISS": -2.8, "HSE06, relaxed": -2.11}, "formation_energy_eV": {"r²SCAN": 1.8, "HSE06": 1.69, "DD-PBE0": 1.21, "HISS": 1.57, "HSE06, relaxed": 1.66}, "of_which_the_images'_correction_in_r²SCAN_eV": 0.08, "to_add_for_a_free_energy_eV": {"against": "1 bar of Cl₂ and 0.2 bar of O₂", "100 °C": -0.06}}], "between_the_charges'_forms_in_r²SCAN_Å": {"+1 and −1": 2.7}, "levels_from_the_conduction_edge_eV": {"(+1/−1)": {"r²SCAN": -0.04, "HSE06": -0.33, "DD-PBE0": -0.81, "HISS": -0.58, "HSE06, relaxed": -0.35}}, "stablest_of_these_charges_at_the_conduction_edge,_before_any_hop": {"r²SCAN": "−1", "HSE06": "−1", "DD-PBE0": "−1", "HISS": "−1", "HSE06, relaxed": "−1"}, "those_methods_agree_on_it": true, "formation_energy_of_this_site's_bare_vacancy,_before_any_settling_elsewhere,_by_charge_eV": {"+2": {"r²SCAN": 4.86, "HSE06": 5.32, "DD-PBE0": 6.48, "HISS": 6.45, "HSE06, relaxed": 5.33}, "0": {"r²SCAN": 3.64, "HSE06": 3.5, "DD-PBE0": 3.64, "HISS": 3.97, "HSE06, relaxed": 3.49}}, "energy_of_filling_it_from_½Cl₂,_with_electrons_at_the_conduction_edge_eV": {"from charge 0 to +1": {"r²SCAN": -1.76, "HSE06": -1.15, "DD-PBE0": -0.82, "HISS": -1.23, "HSE06, relaxed": -1.14}, "from charge +2 to +1": {"r²SCAN": -2.98, "HSE06": -2.97, "DD-PBE0": -3.65, "HISS": -3.71, "HSE06, relaxed": -2.98}}, "if_it_parts_into_that_vacancy_and_a_distant_ion": {"added_ions_compared_in_this_cell": 1, "formation_energy_of_the_lowest_at_−1_eV": {"r²SCAN": -1.96, "HSE06": -1.9, "DD-PBE0": -2.52, "HISS": -2.47, "HSE06, relaxed": -1.93}, "its_sum_with_the_neutral_vacancy's_eV": {"r²SCAN": 1.68, "HSE06": 1.6, "DD-PBE0": 1.12, "HISS": 1.5, "HSE06, relaxed": 1.57}, "that_sum_over_the_searched_form_at_−1_eV": {"r²SCAN": -0.12, "HSE06": -0.09, "DD-PBE0": -0.09, "HISS": -0.08, "HSE06, relaxed": -0.09}, "level_(+1/−1)_with_that_sum,_from_the_conduction_edge_eV": {"r²SCAN": -0.1, "HSE06": -0.37, "DD-PBE0": -0.85, "HISS": -0.62, "HSE06, relaxed": -0.39}}, "notes": ["At charge −1 the ion lies 2.8 Å from its site, so that form may be better seen as an added ion near a neutral vacancy."], "note_on_the_runs": "A run of rough relaxations has up to four, with the time of all and the steps of the longest.", "run_times": ["rough r²SCAN relaxations of a search, in our DFT code, 28 runs (162 atoms): 116 to 2,537 s each on 4 vCPUs (AMD EPYC, Intel Xeon).", "relaxations with a learned potential, and not DFT (162 atoms): 7 s on one shared H100.", "r²SCAN relaxation and single point, in our DFT code, 3 runs (162 atoms): 159 to 425 s each on 8 vCPUs (AMD EPYC, Intel Xeon).", "single points in HSE06, DD-PBE0, HISS, with the search for lower states, in our DFT code, 3 runs (162 atoms): 46 to 58 s each on one H100.", "HSE06 relaxation and single point, in our DFT code, 3 runs (162 atoms): 20 to 22 s each on one H100.", "r²SCAN force constants by finite differences, in our DFT code, 3 runs (162 atoms): 134 to 210 s each on 8 vCPUs (AMD EPYC).", "the molecule Cl₂ in each method, with its modes, in our DFT code (2 atoms): 325 s on 8 vCPUs (Intel Xeon).", "the molecule O₂ in each method, in our DFT code (2 atoms): 79 s on one H200.", "single points in r²SCAN, HSE06, DD-PBE0, HISS, with the search for lower states, in our DFT code (162 atoms): 125 s on one H100.", "single points in HSE06, with the search for lower states, in our DFT code (162 atoms): 37 s on one H100."]}